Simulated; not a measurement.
{"formula": "Rb3Ge2TaO8", "space_group": "P-3m1", "property": "band gap", "method": {"name": "HSE06, without phonons or spin–orbit coupling, but for the values that name the coupling", "program": "dft"}, "notes": ["The change that spin–orbit coupling makes to the gap is from HSE06 made self-consistent with it."], "structure": {"cell": {"a": 5.645, "c": 8.358}, "sites": [["Rb", "1a", 0, 0, 0], ["Rb", "2d", "1/3", "2/3", 0.2324], ["Ge", "2d", "1/3", "2/3", 0.7117], ["Ta", "1b", 0, 0, 0.5], ["O", "2d", "1/3", "2/3", 0.9144], ["O", "6i", 0.1642, 0.8358, 0.6373]], "relaxed_in": "r²SCAN", "starting_structure": "a calculated one from the Alexandria database"}, "values": {"band_gap_eV": 4.92, "gap_type": "indirect", "valence_top_at": "K", "conduction_bottom_at": "Γ", "least_direct_gap_eV": 5.05, "least_direct_gap_at": "A", "band_gap_with_spin_orbit_eV": 4.89, "least_direct_gap_with_spin_orbit_eV": 5.0}, "ground_state": {"method": "r²SCAN", "program": "dft", "energy_above_hull_meV_per_atom": 30, "band_gap_eV": 3.81, "band_gap_with_spin_orbit_eV": 3.77, "magnetic_order": "none"}, "notes_on_the_results": {"on_the_method": {"known_error": "In our tests on 35 oxides of early transition metals to which it gave over 4 eV, HSE06's gap was always wider than the measured one, mostly an edge of absorption, by 1.0 eV on average."}}, "run_times": {"this_property": ["HSE06 single point with band energies (14 atoms, 36 k-points, bands at 3 k-points): 32 s on 16 vCPUs (Intel Xeon).", "HSE06 single point (14 atoms, 18 k-points): 14 s on 16 vCPUs (Intel Xeon).", "HSE06+SOC single point (14 atoms, 18 k-points): 78 s on 16 vCPUs (Intel Xeon).", "Together these used 33 vCPU-minutes."]}}